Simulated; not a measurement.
{"formula": "HgUO2(TeO3)2", "space_group": "C2/m", "property": "spin–orbit splittings at the band edges", "method": {"name": "r²SCAN with spin–orbit coupling", "program": "dft", "known_error": "In our tests on 11 semiconductors with no atom heavier than tellurium, r²SCAN's split-off energies were typically 5% under the measured ones (in Carrier and Wei, arXiv:cond-mat/0403409), while its gaps are usually too narrow, and its spin splittings have had only one test against measurement (Sakano et al., arXiv:1205.3005)."}, "notes": ["The bands, and so the gap, were made self-consistent with spin–orbit coupling, with no atom moved.", "The crystal has an inversion, which with time reversal keeps every level twofold, so no band's spins are split.", "Coordinates of k are in the reciprocal axes of the conventional cell.", "The remaining notes are on the crystal's structure and ground state.", "Where empty 5f levels set the gap, that in r²SCAN+rVV10 can be far narrower than a hybrid functional's, and we haven't tested it against measurement.", "With spin–orbit coupling a gap in r²SCAN+rVV10 is usually too narrow, so it needn't be nearer the real one than the gap without."], "structure": {"cell": {"a": 12.568, "b": 5.942, "c": 5.453, "beta": 112.2}, "sites": [["Hg", "2a", 0, 0, 0], ["U", "2d", 0, 0.5, 0.5], ["Te", "4i", 0.2148, 0, 0.7047], ["O", "4i", 0.1616, 0, 0.9862], ["O", "4i", 0.4328, 0, 0.1437], ["O", "8j", 0.1225, 0.2269, 0.4844]], "relaxed_in": "r²SCAN+rVV10", "starting_structure": "a calculated one from the Alexandria database"}, "values": {"r²SCAN_gap_without_the_coupling_eV": 2.33, "r²SCAN_gap_with_the_coupling_eV": 2.15, "valence_top_at": "zone-boundary point k = (1, 0, −0.5)", "conduction_bottom_at": "near k = (0.86, 0.33, −0.44)", "valence_spin_splitting_meV": 0, "valence_spin_splitting_coefficient_α_eV_Å": 0, "conduction_spin_splitting_meV": 0, "conduction_spin_splitting_coefficient_α_eV_Å": 0}, "ground_state": {"method": "r²SCAN+rVV10", "program": "dft", "energy_above_hull_meV_per_atom": 29, "magnetic_order": "none"}, "notes_on_the_results": {"notes": ["Without the coupling, neither edge is a threefold level that lies clear of the other bands, so no split-off energy is given."]}, "run_times": {"this_property": ["r²SCAN single point, 2 runs (12 atoms): 13 s (48 k-points) and 33 s (240 k-points) on 4 vCPUs (Intel Xeon).", "r²SCAN single point with band energies (12 atoms, 48 k-points, bands at 117 k-points): 16 s on 16 vCPUs (Intel Xeon).", "r²SCAN single point with band energies, 2 runs (12 atoms, 48 k-points): 19 s (bands at 29 k-points) and 22 s (bands at 25 k-points) on 4 vCPUs (Intel Xeon).", "r²SCAN+SOC single point with band energies (12 atoms, 48 k-points, with a search for the band edges over many further k-points): 20 s on 16 vCPUs (Intel Xeon).", "Together these used 15 vCPU-minutes."]}}